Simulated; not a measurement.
{"formula": "Zn3V4(PO4)6", "space_group": "P-1", "property": "refractive index and optical absorption", "method": {"name": "r²SCAN+U by independent particles, moved to HSE06's gap, without excitons, local fields, phonons or spin–orbit coupling", "program": "dft", "known_error": "We have no test on magnets, and in our tests on 54 other crystals with direct gaps over 1.2 eV, it missed the refractive index measured below the gap by 3% on average."}, "notes": ["In a magnet one shift for all transitions is crude, and those within an ion's own shell, which colour many such crystals, are missing.", "The onsets share the error of HSE06's gap. In our tests on seven magnetic oxides of Ti or V, HSE06's gap was 0.9 to 2.2 eV wider than the measured one.", "The remaining notes are on the crystal's structure and ground state.", "In our tests on oxides, the gap in r²SCAN with a U missed measured ones by 0.5 eV on average, and was about as often too wide as too narrow.", "r²SCAN+U can choose the wrong magnetic order, or give one to a crystal that really has none."], "structure": {"cell": {"a": 6.366, "b": 7.861, "c": 9.366, "alpha": 105.64, "beta": 108.58, "gamma": 101.09}, "sites": [["Zn", "1a", 0, 0, 0], ["Zn", "2i", 0.2831, 0.8129, 0.293], ["V", "2i", 0.0444, 0.7148, 0.5223], ["V", "2i", 0.3894, 0.4618, 0.1143], ["P", "2i", 0.0867, 0.5917, 0.8337], ["P", "2i", 0.2277, 0.1437, 0.7683], ["P", "2i", 0.3964, 0.2305, 0.3676], ["O", "2i", 0.0164, 0.1795, 0.6571], ["O", "2i", 0.0628, 0.5416, 0.6548], ["O", "2i", 0.1035, 0.7885, 0.9129], ["O", "2i", 0.1238, 0.5407, 0.1626], ["O", "2i", 0.2151, 0.9428, 0.708], ["O", "2i", 0.2286, 0.201, 0.9409], ["O", "2i", 0.2454, 0.2789, 0.4602], ["O", "2i", 0.2754, 0.0343, 0.2374], ["O", "2i", 0.3075, 0.5427, 0.9197], ["O", "2i", 0.3688, 0.762, 0.5059], ["O", "2i", 0.449, 0.3642, 0.2833], ["O", "2i", 0.4558, 0.2645, 0.7705]], "relaxed_in": "r²SCAN+U (U = 1 eV on V)", "starting_structure": "a measured one from the Crystallography Open Database"}, "values": {"refractive_index_at_long_wavelengths": 1.78, "electronic_permittivity": 3.18, "refractive_index_at_589_nm": 1.81, "refractive_index_at_589_nm_by_polarisation": {"at 42° from a": 1.78, "at 30° from c": 1.82, "at 18° from b": 1.83}, "birefringence_at_long_wavelengths": 0.047, "birefringence_at_589_nm": 0.052, "abbe_number": 37, "onset_of_direct_absorption_at_1_per_μm_eV": 3.29, "onset_above_band_gap_eV": 0.01, "onset_of_direct_absorption_at_10_per_μm_eV": 4.89, "direct_absorption_at_589_nm_per_μm": 0, "efficiency_of_an_ideal_solar_cell_0.5_μm_thick_by_direct_absorption_percent": 1.5}, "ground_state": {"method": "r²SCAN+U", "program": "dft", "energy_above_hull_meV_per_atom": 0, "magnetic_order": "antiferromagnetic"}, "notes_on_the_results": {"notes": ["Every transition is moved up by 1.59 eV, which makes the least direct gap 3.29 eV, as in HSE06. That is also its band gap, to within 0.02 eV.", "The transition across r²SCAN+U's least direct gap is forbidden or nearly so: its Kane energy 2|p|²/m is under 0.01 eV. No transition at that point up to 3.0 eV higher has a mean Kane energy of 1 eV.", "Some polarisation reaches 1 per μm at 3.29 eV, and each has done so by 3.66 eV. But they don't all reach it at once until 4.81 eV.", "Up to 10 eV, the mean ε₂, smoothed, has peaks of 1.1 at 5.2 eV, 1.3 at 6.5 eV and 2.4 at 9.3 eV."]}, "run_times": {"this_property": ["HSE06 single point with band energies (74 atoms, 6 k-points, bands at 3 k-points, spin-polarised): 1.9 min on 32 vCPUs (AMD EPYC).", "r²SCAN+U single point with independent-particle optics (74 atoms, 48 k-points, 229 empty bands, spin-polarised): 1.9 h on 32 vCPUs (AMD EPYC).", "r²SCAN+U single point with independent-particle optics (74 atoms, 48 k-points, 1 k-point for the optics, 138 empty bands, spin-polarised): 3.7 min on 16 vCPUs (AMD EPYC).", "Together these used 62 vCPU-hours."]}}